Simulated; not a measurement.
{"formula": "Ti2Co2Ir2ZnIn", "space_group": "P-4m2", "property": "Mössbauer parameters", "of": {"nucleus": "193Ir"}, "method": {"name": "r²SCAN", "program": "dft", "known_error": "These runs use the DFT code's usual PAW data, as the ground state did."}, "notes": ["The hyperfine field rests on the calculated magnetic order, leaves out its orbital and dipolar parts, which can be as large, and isn't given as a value. It has hardly been tested at this nucleus, and may be several times off.", "Spin–orbit coupling is left out, which can move the gradients at and beside Ir and In. In our tests it moved some heavy elements' by next to nothing, and Bi's in Bi₂Se₃ by over half.", "The gradients are those of the magnetic state, whose order, uneven filling of the orbitals or slight distortion can give a site a gradient or an asymmetry that the structure's symmetry forbids.", "Where the asymmetry is near 1, the signs and Vzz's axis say little.", "The remaining notes are on the crystal's structure and ground state.", "r²SCAN puts the magnetic metals Cr, Fe and Co too low in energy beside many of their compounds, so one that has been made can seem unstable, most of all where that element is among its competing phases.", "r²SCAN can give a metal moments that are too large, or that the real one lacks, and can choose the wrong order."], "values": {"sites": {"Ir": {"isomer_shift_mm_per_s": 0.77, "quadrupole_splitting_mm_per_s": -0.14, "Vzz_1e21_V_per_m2": -0.82, "asymmetry": 0.82, "Vzz_axis": "at right angles to c", "contact_hyperfine_field_T": null}}}, "structure": {"cell": {"a": 4.313, "c": 6.111}, "sites": [["Ti", "1a", 0, 0, 0], ["Ti", "1c", 0.5, 0.5, 0.5], ["Co", "2g", 0, 0.5, 0.2385], ["Ir", "2g", 0, 0.5, 0.7602], ["Zn", "1b", 0.5, 0.5, 0], ["In", "1d", 0, 0, 0.5]], "relaxed_in": "r²SCAN", "starting_structure": "a calculated one from the Open Quantum Materials Database"}, "ground_state": {"method": "r²SCAN", "program": "dft", "energy_above_hull_meV_per_atom": 18, "magnetic_order": "antiferromagnetic"}, "notes_on_the_results": {"notes": ["The parameters are for atoms at rest. Velocities are for the γ ray of 73 keV. The splitting has the sign of eQVzz, for the ground level's tabulated quadrupole moment Q of +751 mb (Stone, IAEA, INDC(NDS)-0833, 2021).", "At Ir, a coarser mesh of k-points changes the quadrupole splitting by 0.02 mm/s.", "At Ir the calculation gives a contact hyperfine field of size 15.5 T.", "By Löwdin's projections in the DFT code, Ir's d orbitals hold 8.18 electrons, and dxy + dx²−y² − (dxz + dyz)/2 − dz² is −0.03, with z along the axis of Vzz. These counts move charge from anions to cations, so they compare only between sites with like neighbours, and to about 0.03 electron. A positive imbalance makes Vzz more positive, but uneven p orbitals, which aren't counted, often outweigh it.", "The isomer shift is against Ir metal, from the density at the nucleus by a straight line that is fitted to the measured shifts of 7 sites. So few sites make the known error itself unsure, and five of them are complex ions, which we calculated in salts of our own choice."]}, "run_times": {"this_property": ["r²SCAN single point with electric field gradients (8 atoms, 3,528 k-points, spin-polarised): 3.9 min on 16 vCPUs (Intel Xeon).", "r²SCAN single point with electric field gradients on a coarser k-mesh as a check (8 atoms, 1,694 k-points, spin-polarised): 9.5 min on 4 vCPUs (Intel Xeon).", "r²SCAN single point (8 atoms, 768 k-points, spin-polarised): 55 s on 16 vCPUs (AMD EPYC).", "Together these used 1.9 vCPU-hours."]}}